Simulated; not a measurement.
{"formula": "Ca4PdSn", "space_group": "C2/c", "property": "Bader charges", "method": {"name": "r²SCAN, with Bader's analysis of the density", "program": "our DFT code", "known_error": "In our tests on over 100 crystals, our DFT code's and VASP's mean charges of an element differed by 0.01 e in the median, and by about 0.3 e at most, in perchlorates, where our DFT code's match a calculation with all the electrons."}, "notes": ["A Bader charge is not an oxidation state: in a salt it's usually smaller, and in an alloy it also counts how the atoms share the space.", "Our own script averages the atoms' charges, and gives any maximum of the density on a bond between two like atoms of a non-metal or metalloid to those atoms.", "The values leave out spin–orbit coupling."], "caution": "Some of these results are doubtful; see the notes after them.", "structure": {"cell": {"a": 9.366, "b": 14.22, "c": 6.217, "beta": 116.79}, "sites": [["Ca", "8f", 0.1194, 0.1736, 0.077], ["Ca", "8f", 0.2078, 0.4368, 0.3106], ["Pd", "4e", 0, 0.0021, 0.25], ["Sn", "4e", 0, 0.6337, 0.25]], "relaxed_in": "r²SCAN", "starting_structure": "a calculated one from the Alexandria database"}, "values": {"mean_charges_e": null}, "ground_state": {"method": "r²SCAN", "program": "our DFT code", "energy_above_hull_meV_per_atom": 78, "magnetic_order": "ferromagnetic", "kind_of_order_is_decided_in_this_method": false}, "notes_on_the_results": {"notes": ["A run for this analysis departs from the ground state's: a moment differs by 0.27 μB. So one of the two isn't converged, or they are in different states. For that reason its figures, which follow, don't count as the crystal's values.", "Bader charges, in e, as each element's mean: Ca +1.23, Pd −2.22 and Sn −2.71.", "The atoms' regions have mean volumes, in Å³, of: Ca 18.8, Pd 44.2 and Sn 65.4.", "The remaining notes are on the crystal's structure and ground state.", "The magnetic order is undecided, since a rougher run with opposed spins, which are slight within the atomic spheres, ended near or below parallel spins and wasn't followed up. DFT often gives a metal weak moments that the real one lacks, so this one's may not be real."]}, "run_times": {"this_property": ["Our DFT code, r²SCAN single point with Bader charges (12 atoms, 288 k-points, spin-polarised): 69 s on 16 vCPUs (AMD EPYC)."]}}